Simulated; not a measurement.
{"formula": "La2O2S", "space_group": "P-3m1", "property": "orbital make-up of the electronic states", "method": {"name": "r²SCAN, with Löwdin's projections of the states", "program": "our DFT code", "known_error": "In our tests on 61 crystals, our DFT code and VASP agreed within 0.05 eV on a centre and 1 point on a share nine times in ten, but another choice of orbitals often changes a share by 10 to 60% of itself, and typically moves a centre by 0.1 eV, or by 0.3 for an early metal's d and 0.7 for a metal's p."}, "notes": ["Our DFT code projects the states on free atoms' orbitals, made orthogonal by Löwdin's method, and our own script averages over energy, so counts and shares are approximate.", "A shell's centre is the mean energy of the middle 80% of its filled states, over all its element's atoms, and its marks are the means around their 10% and 90% points. Its count includes its share of the bonds, so a formally empty shell has one too.", "What a shell has below the lowest energy that is counted, as in the 2s bands of N, O and F, is left out, so its count can be short.", "Energies are from the valence-band top, and states are counted down to −12 eV. A shell may have gaps between its marks, so its centre is a mean and needn't be a level. Weight in a distant band can pull a mark far out, and the centre too.", "The shares of the highest filled and the lowest empty state are means over any states that are degenerate with them. Those within 0.3 eV can differ, since a flatter band nearby can outweigh that state.", "The rest of the states lies in shells that aren't named, such as most elements' outer s, or in no orbital, as between the atoms. Most metals' empty p shells aren't projected on, so their neighbours' counts and shares take in part of that weight.", "The d shell of La is wide enough to take in part of the neighbours' states, so its weight in the filled states can be too high.", "The f shell of La is empty in the free atom, so its count is mixed in from other states, and its weight in the filled states depends much on the projection.", "r²SCAN puts the empty f levels of La too low, so their share of the lowest empty states can be too high.", "The remaining notes are on the crystal's structure and ground state.", "The gap in r²SCAN is typically 20 to 30% too narrow, by our tests."], "structure": {"cell": {"a": 4.059, "c": 6.962}, "sites": [["La", "2d", "1/3", "2/3", 0.2807], ["O", "2d", "1/3", "2/3", 0.6277], ["S", "1a", 0, 0, 0]], "relaxed_in": "r²SCAN", "starting_structure": "a measured one from the Crystallography Open Database"}, "values": {"filled_shells": {"La 5d": {"electrons_per_atom": 1.3, "centre_eV": -2.13, "lower_mark_eV": -4.8, "upper_mark_eV": -0.9}, "La 4f": {"electrons_per_atom": 0.2, "centre_eV": -1.3, "lower_mark_eV": -2.5, "upper_mark_eV": -0.4}, "O 2p": {"electrons_per_atom": 4.7, "centre_eV": -1.91, "lower_mark_eV": -2.7, "upper_mark_eV": -0.8}, "S 3p": {"electrons_per_atom": 4.7, "centre_eV": -0.91, "lower_mark_eV": -2.2, "upper_mark_eV": -0.3}}, "shares_within_0.3_eV_of_the_valence_band_top_percent": {"S 3p": 70, "O 2p": 17, "La 5d": 5, "La 4f": 5, "the rest": 2}, "shares_within_0.3_eV_of_the_conduction_band_bottom_percent": {"La 5d": 59, "La 4f": 24, "O 2p": 8, "the rest": 8}, "shares_of_the_highest_filled_state_percent": {"S 3p": 79, "O 2p": 11, "La 4f": 6, "La 5d": 2, "the rest": 2}, "shares_of_the_lowest_empty_state_percent": {"La 5d": 80, "La 4f": 11, "O 2p": 6, "the rest": 3}}, "ground_state": {"method": "r²SCAN", "program": "our DFT code", "energy_above_hull_meV_per_atom": 0, "magnetic_order": "none"}, "run_times": {"this_property": ["Our DFT code, r²SCAN single point with density of states (5 atoms, 196 k-points, 2,048-point k-mesh for the density of states): 8 s on 4 vCPUs (AMD EPYC)."]}}